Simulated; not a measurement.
{"formula": "KRaAmWO6", "space_group": "F-43m", "property": "band gap", "method": {"name": "HSE06, without phonons or spin–orbit coupling", "program": "our DFT code", "known_error": "We have no test on such magnets, and in our tests on four magnetic dioxides of actinides HSE06 missed the measured gap by 0.3 eV on average."}, "notes": ["The least direct gap is taken within one spin.", "With americium this gap may depend on the code: in our one test, of its diiodide, VASP's was 0.4 eV narrower than our DFT code's.", "Spin–orbit coupling, which is left out, splits a partly filled f shell, and may change this gap markedly.", "The remaining notes are on the crystal's structure and ground state.", "Nearly all the compounds of Am and Ra from which the hull is built are copies of like elements' compounds, so a missing competing phase is likelier than usual.", "A partly filled 5f shell has several states in r²SCAN, and a calculation can end in one that is up to 0.1 eV per atom above the lowest, with another gap and another ranking of the magnetic orders. In our tests against measurement, r²SCAN bound trivalent americium too weakly, by about 0.8 eV for each Am atom, and tetravalent by 0.4. So it can make americium divalent where it really isn't.", "The ground state's moments on americium are the spins alone, without the orbital moments that spin–orbit coupling brings. In trivalent americium, the usual kind, the orbital moment cancels the spin, so americium may really have no moment.", "r²SCAN puts the filled 5f levels of americium too high and the empty ones too low, so the real gap may be much wider than r²SCAN's, as it was by 1.5 to 2 eV in our tests of three dioxides.", "r²SCAN can choose the wrong magnetic order, or give one to a crystal that really has none."], "caution": "Some of these results are doubtful; see the notes after them.", "structure": {"cell": {"a": 8.514}, "sites": [["K", "4a", 0, 0, 0], ["Ra", "4b", 0.5, 0.5, 0.5], ["Am", "4c", 0.25, 0.25, 0.25], ["W", "4d", 0.75, 0.75, 0.75], ["O", "24g", 0.5231, 0.25, 0.25]], "relaxed_in": "r²SCAN", "starting_structure": "a guess, made by putting other elements into another crystal's structure, with its cell estimated from like compounds, by learned potentials and a fit to DFT's volumes"}, "values": {"band_gap_eV": 2.18, "gap_type": "indirect", "valence_top_at": "Γ", "conduction_bottom_at": "X", "least_direct_gap_eV": 2.28, "least_direct_gap_at": "X", "band_gap_with_spin_orbit_eV": null}, "ground_state": {"method": "r²SCAN", "program": "our DFT code", "energy_above_hull_meV_per_atom": 19, "band_gap_eV": 0.29, "band_gap_with_spin_orbit_eV": 0.26, "magnetic_order": "ferromagnetic", "kind_of_order_is_decided_in_this_method": false}, "notes_on_the_results": {"notes": ["Both edges belong to the majority spin.", "HSE06's state is the lower of two that were found with the d or f orbitals filled differently, by 2 meV per atom.", "HSE06 with spin–orbit coupling isn't set up here for magnets. The change that the coupling makes in r²SCAN would leave a gap of 2.15 eV, but what it does to this partly filled shell there needn't hold in HSE06.", "The remaining notes are on the crystal's structure and ground state.", "The magnetic order is undecided, since the lowest states are too close to rank with confidence.", "A distortion to a lower symmetry strains the crystal by up to 1.3% and shifts atoms by up to 0.03 Å, which is averaged out in the structure that is given."]}, "run_times": {"this_property": ["Our DFT code, HSE06 single point with band energies, 2 runs (10 atoms, 75 k-points, bands at 6 k-points, spin-polarised): 5.9 to 7.3 min each on 16 vCPUs (Intel Xeon).", "Our DFT code, PBEsol+U single point, 2 runs (10 atoms, 16 k-points, spin-polarised): 11 to 20 s each on 4 vCPUs (Intel Xeon).", "Our DFT code, PBEsol+U search for the lowest filling of the orbitals (10 atoms, 16 k-points, spin-polarised, light settings): 2.0 min on 4 vCPUs (Intel Xeon).", "Together these used 3.7 vCPU-hours."]}}